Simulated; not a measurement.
{"film": "amorphous In–Ga–Zn oxide (In:Ga:Zn = 2:3:1)", "defect": "one H in an oxygen vacancy", "series": "Single H atoms in oxygen vacancies in amorphous In–Ga–Zn oxide (In:Ga:Zn = 2:3:1), from site to site", "method": "Plane-wave PAW DFT in our DFT code, at the one k-point (¼, ¼, ¼) and at the film's own fixed lattice. r²SCAN found the structures, with the middle of a smooth cutoff at 330 eV in the searches and then at 540 eV. HSE06, DD-PBE0 and HISS are single points at those structures, at 510 eV. DD-PBE0 has 1/ε∞ = 0.282 of exact exchange, by the film's calculated ε∞, and HISS is a double range-separated hybrid. An even number of electrons was relaxed without spin, and then tested for a lower magnetic state in r²SCAN, but in the hybrids only at saddles with a narrow gap. \"HSE06, relaxed\" is no single point, but has each structure converged again in HSE06. At each charge DFT relaxed starting structures about the site, and for a full shell that stayed there a learned potential proposed more. The lowest form at the site was taken, which needn't be the lowest in the cell. Where hops were searched, it then settled, step by step, into any lower minimum that it reaches with its electrons kept, either over less than 0.2 eV or, if that minimum is no hop away, by a way no higher than its lowest hop. Values are for the settled form unless they say otherwise. Only forms with the H on metal were searched, and a hydroxyl beside trapped electrons may lie lower. Further electrons count as the defect's if a metal within 4.2 Å of the H has a good share of them, so their trap may be a new bond beside it. Some starts at −1 moved metals or an O by 1 to 3 Å to make room for one, and how fast such a form arises is unknown. The learned potential followed up only the first round of those starts, and only where that gave a new or lower form. A formation energy has the Fermi level at the conduction edge, counts O from ½O₂ and H from ½H₂ at rest, and has Kumagai and Oba's correction for a charge's images. A level (q/q′) is the Fermi level at which those charges tie. Levels are counted from the same method's conduction edge in the perfect cell, with its atoms at rest, so a negative one is in the gap and a positive one in the band. That edge is at Γ, from a 2×2×2 mesh. Electrons that spread over more than a quarter of the atoms are the band's, and give no value. Atoms' shares and charges, lengths and harmonic wavenumbers are r²SCAN's. A free energy adds the ideal gas and three modes for each atom that comes or goes, and no other change in the film's vibrations or edges. To see whether the glass itself had relaxed, each full shell's form was undone, with any missing O put back in the best of up to 25 holes. A form one hop away wasn't, and may include such a gain. It's the end of one of the lowest few hops, and others may end lower. In, Ga and Zn count as bonded to O within 2.65, 2.35 and 2.5 Å, and to H within 2.45, 2.2 and 2.25. A bond to O is broken or made if it passes that by 0.15 Å on both sides. Coordinates are in Å from the O, the vacant site, the H or the middle of two H.", "film's_making": "The film is modelled by 8 cubic, periodic and stoichiometric cells of 174 atoms, with no surface and no hydrogen of their own. A learned potential cooled each from a melt, at 10 K/ps from 1,900 to 700 K, at no pressure. r²SCAN relaxed the cells to zero pressure, though a cube keeps a shear stress of about 1 GPa, and aged them: it put a vacancy (neutral, and +2) or a proton at each O, or a hydride beside each metal atom, relaxed, undid that and relaxed again, and kept any form that was over 0.04 eV lower with no O–O or metal–metal bond. A wider search can still find lower ones. A sputtered or ALD film isn't made so, and its structure may differ.", "known_errors": "At 34 sites r²SCAN's search was repeated with twice the effort and another seed. Of their 60 forms, 49 kept their energy within 0.05 eV. Seven came out lower, by up to 0.4 eV (about 30% of r²SCAN's gap), and four higher, by up to 0.75. Forms in five compositions were relaxed again in cells eight times as large, in r²SCAN at the lower cutoff and with no new search. Some bare vacancies then gave their electrons to the band, and fell by 0.4 to 1.5 eV (30% of r²SCAN's gap or more), so the small cell can hold forms that a film wouldn't. They were all three neutral ones whose filled level lay within 0.3 eV of the conduction edge, three of 13 from there to 0.7, and seven of nine at +1 within 0.6, but none of 13 deeper forms. With electrons kept at the defect, 39 levels moved by 0.05 eV (root mean square; 4% of that gap), and 81 formation energies by 0.06, but 20 others, in which more than five atoms move over 0.5 Å, by 0.18 (15%). At the same structures, 16 r²SCAN levels differed in VASP by 0.04 eV, and 40 formation energies by 0.07 (root mean squares; 3 and 5% of the gap). From each method's conduction edge, 29 levels lay on average 0.57 eV higher in r²SCAN than in the RPA with G₀W₀'s edge, and 0.40 higher in HSE06 (19 and 14% of G₀W₀'s gap). DD-PBE0's and HISS's differed from the RPA's by 2 and 5% of it (root mean squares), though their gaps are 17% wider. Those tests were made before starts that rearrange the film were added at −1. With about twice the starts, that form's energy then stayed within 0.05 eV at 11 of 16 sites, fell at two, by up to 0.7 eV (about half of r²SCAN's gap), and rose at three, by up to 0.5. In cells eight times as large, 20 forms with two electrons trapped beside one H were relaxed again too. Five of the nine whose filled level lay over r²SCAN's conduction edge or within 0.3 eV of it gave them to the band, but none of 11 deeper ones. With their electrons kept, their levels moved by 0.05 eV (root mean square; 3% of r²SCAN's gap). ", "lab_check": "We found no measured thermodynamic level or formation energy of this defect in an amorphous film, so those and their trends with composition are unchecked. In crystalline ZnO, r²SCAN makes H on an O site a shallow donor, as is observed. Five of hydrogen's harmonic wavenumbers in crystalline ZnO and In₂O₃ were 5.3% from measured ones in r²SCAN (root mean square, with the stretches' anharmonicity taken out), which just misses our bar of 5%. This defect's two were 8% low and 5% high. HSE06's gap of amorphous InGaZnO₄ is 21% under measured ones, and DD-PBE0's and HISS's are 8 to 9% over.", "cell": {"atoms": "In24 Ga36 Zn12 O102", "side_Å": 13.13, "film's_density_g/cm³": 5.81}, "site": "cell 6, site 72 (InGa2), an O that was chosen at random, apart from its cell's others", "that_O_in_the_perfect_film": {"its_metals_(and_how_many_O_each_has)": "Ga at 1.84 Å (4 O), Ga at 1.85 Å (4 O), In at 2.16 Å (6 O)", "Bader_charge_e": -1.31, "electron's_potential_energy_over_the_mean_at_O_eV": -0.36, "atoms_within_3.5_Å_xyz": "O 0.00 0.00 0.00; Ga -1.21 -0.96 1.01; Ga -0.35 0.70 -1.68; In 1.91 -0.85 0.55; O 0.31 -1.68 1.94; O -0.97 2.40 -1.35; O 1.14 0.63 -2.74; O -2.26 -2.04 -0.04; O 2.35 -1.32 -1.44; O -1.84 -0.07 -2.48; O -2.48 -0.27 2.17; O 3.26 0.84 0.24; Ga -3.06 -0.83 -1.26"}, "cell's_gap_eV": {"r²SCAN": 1.62, "HSE06": 2.73, "DD-PBE0": 3.75, "HISS": 3.71, "HSE06, relaxed": 2.79}, "calculated_static_permittivity_in_the_correction": 12.9, "charges": [{"charge": "+1", "starting_structures": "28", "hydrogen_is": "H on metal", "hydrogen": [{"nearest_O_Å": 2.538, "its_metals": "Ga at 1.62 Å (3 O), In at 2.25 Å (5 O)", "Bader_charge_e": -0.47}], "from_the_chosen_site_Å": 0.25, "film's_change": {"furthest_move": "O by 0.86 Å", "move_over_0.5_Å": "2 O and 1 Ga", "bonds_broken": "1 In–O and 1 Ga–O", "bonds_made": "1 In–O and 2 Ga–O"}, "atoms_within_3.5_Å_xyz": "H 0.00 0.00 0.00; Ga -0.39 0.70 -1.40; In 1.93 -0.77 0.86; O 0.29 -1.51 2.02; Ga -1.53 -1.49 1.51; O -1.02 2.38 -1.00; O 2.22 -1.27 -1.16; O 1.07 0.69 -2.53; O -1.87 0.01 -2.27; O -2.34 -2.03 -0.01; O 3.22 0.89 0.56; Ga -3.13 -0.75 -1.11", "H's_wavenumbers_cm⁻¹": [1695, 725, 583], "formation_energy_eV": {"r²SCAN": 3.96, "HSE06": 4.02, "DD-PBE0": 4.47, "HISS": 4.61, "HSE06, relaxed": 4.05}, "of_which_the_images'_correction_in_r²SCAN_eV": 0.05, "to_add_for_a_free_energy_eV": {"for its O, against 0.2 bar of O₂": {"100 °C": -0.4}, "for its H, against 0.05 bar of H₂": {"100 °C": 0.3}, "note": "Those two gases can't be in equilibrium together. In H₂, water sets a far lower potential for O, which wasn't calculated."}}, {"charge": "0", "starting_structures": "11, of which 5 gave electrons to the conduction band", "hydrogen_is": "H on metal", "hydrogen": [{"nearest_O_Å": 2.505, "its_metals": "Ga at 1.82 Å (4 O), In at 1.87 Å (5 O)", "Bader_charge_e": -0.45}], "trapped_electrons": {"of_the_highest_filled_level": "Ga with 3 O has 28% (and gains 0.47 e), In with 5 O has 12% (and gains 0.21 e)", "closest_of_those_metals": "Ga–In at 3.12 Å, against 3.57 in the perfect film"}, "from_the_chosen_site_Å": 0.69, "film's_change": {"furthest_move": "O by 1.48 Å", "move_over_0.5_Å": "1 O and 1 Ga", "bonds_broken": "1 In–O", "bonds_made": "1 Ga–O"}, "trapped_electrons'_Kohn–Sham_level_eV": {"r²SCAN": -0.66, "HSE06": -1.28, "DD-PBE0": -2.21, "HISS": -1.91, "HSE06, relaxed": -1.26}, "formation_energy_eV": {"r²SCAN": 5.39, "HSE06": 5.31, "DD-PBE0": 5.35, "HISS": 5.66, "HSE06, relaxed": 5.3}}, {"charge": "−1", "starting_structures": "66, of which 24 gave electrons to the conduction band, 2 trapped their charge elsewhere in the film and 3 went to another place or bonding", "hydrogen_is": "H on metal", "hydrogen": [{"nearest_O_Å": 2.493, "its_metals": "In at 1.81 Å (5 O), In at 2.23 Å (5 O)", "Bader_charge_e": -0.41}], "trapped_electrons": {"of_the_highest_filled_level": "Ga with 3 O has 18% (and gains 0.68 e), Ga with 3 O has 14% (and gains 0.54 e)", "closest_of_those_metals": "Ga–Ga at 2.60 Å, against 3.28 in the perfect film"}, "from_the_chosen_site_Å": 2.08, "film's_change": {"furthest_move": "Ga by 0.34 Å", "bonds_made": "1 Ga–O"}, "atoms_within_3.5_Å_xyz": "H 0.00 0.00 0.00; In 1.41 0.55 0.99; In 0.83 -2.00 -0.53; O 2.16 -0.42 -1.17; O -0.90 -0.21 2.43; O 1.32 -1.57 1.65; O 0.36 2.03 -1.88; O -0.88 -2.79 0.63; Ga -1.66 -0.69 -2.56; Ga -2.39 -1.99 -0.43; Ga -0.48 -2.05 2.48; O 1.81 2.68 0.56; O -2.18 1.08 -2.31", "H's_wavenumbers_cm⁻¹": [1455, 817, 619], "trapped_electrons'_Kohn–Sham_level_eV": {"r²SCAN": -1.15, "HSE06": -1.85, "DD-PBE0": -2.79, "HISS": -2.51, "HSE06, relaxed": -1.87}, "formation_energy_eV": {"r²SCAN": 4.84, "HSE06": 4.54, "DD-PBE0": 4.19, "HISS": 4.65, "HSE06, relaxed": 4.5}, "of_which_the_images'_correction_in_r²SCAN_eV": 0.08, "to_add_for_a_free_energy_eV": {"for its O, against 0.2 bar of O₂": {"100 °C": -0.4}, "for its H, against 0.05 bar of H₂": {"100 °C": 0.29}, "note": "Those two gases can't be in equilibrium together. In H₂, water sets a far lower potential for O, which wasn't calculated."}}], "level_(+1/−1)_from_the_conduction_edge_eV": {"r²SCAN": 0.44, "HSE06": 0.26, "DD-PBE0": -0.14, "HISS": 0.02, "HSE06, relaxed": 0.23}, "stable_charge_at_the_conduction_edge,_before_any_hop": {"r²SCAN": "+1", "HSE06": "+1", "DD-PBE0": "−1", "HISS": "+1", "HSE06, relaxed": "+1"}, "those_methods_agree_on_it": false, "formation_energy_of_this_site's_vacancy_with_no_H,_before_any_settling_elsewhere,_by_charge_eV": {"+2": {"r²SCAN": 4.37, "HSE06": 4.56, "DD-PBE0": 5.48, "HISS": 5.63, "HSE06, relaxed": 4.63}, "0": {"r²SCAN": 4.28, "HSE06": 4.13, "DD-PBE0": 4.22, "HISS": 4.62, "HSE06, relaxed": 4.13}}, "energy_of_filling_it_from_H₂,_for_each_H,_with_electrons_at_the_conduction_edge_eV": {"from charge 0 to +1": {"r²SCAN": -0.32, "HSE06": -0.11, "DD-PBE0": 0.25, "HISS": -0.01, "HSE06, relaxed": -0.08}, "from charge +2 to +1": {"r²SCAN": -0.41, "HSE06": -0.54, "DD-PBE0": -1.01, "HISS": -1.02, "HSE06, relaxed": -0.58}}, "notes": ["At charge 0, the program warns of unconfirmed_state in HSE06 and DD-PBE0."], "note_on_the_runs": "A run of rough relaxations has up to four, with the time of all and the steps of the longest.", "run_times": ["rough r²SCAN relaxations of a search, in our DFT code, 47 runs (174 atoms): 66 to 3,527 s each on 4 vCPUs (AMD EPYC, Intel Xeon).", "relaxations with a learned potential, and not DFT, 2 runs (174 atoms): 7 to 8 s each on one shared H100.", "r²SCAN relaxation and single point, in our DFT code, 5 runs (174 atoms): 164 to 956 s each on 8 vCPUs (AMD EPYC, Intel Xeon).", "single points in HSE06, DD-PBE0, HISS, with the search for lower states, in our DFT code, 4 runs (174 atoms): 44 to 211 s each on one H100.", "HSE06 relaxation and single point, in our DFT code, 4 runs (174 atoms): 23 to 67 s each on one H100.", "r²SCAN force constants by finite differences, in our DFT code, 3 runs (174 atoms): 181 to 220 s each on 8 vCPUs (AMD EPYC).", "the molecule O₂ in each method, in our DFT code (2 atoms): 42 s on one H200.", "the molecule H₂ in each method, in our DFT code (2 atoms): 59 s on one H200.", "single points in r²SCAN, HSE06, DD-PBE0, HISS, with the search for lower states, in our DFT code (174 atoms): 141 s on one H100.", "single points in HSE06, with the search for lower states, in our DFT code (174 atoms): 43 s on one H100."]}